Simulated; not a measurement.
{"formula": "Sc2NbRh5", "space_group": "Pbam", "property": "orbital make-up of the electronic states", "method": {"name": "r²SCAN, with Löwdin's projections of the states", "program": "our DFT code", "known_error": "In our tests on 61 crystals, our DFT code and VASP agreed within 0.05 eV on a centre and 1 point on a share nine times in ten, but another choice of orbitals often changes a share by 10 to 60% of itself, and typically moves a centre by 0.1 eV, or by 0.3 for an early metal's d and 0.7 for a metal's p."}, "notes": ["Our DFT code projects the states on free atoms' orbitals, made orthogonal by Löwdin's method, and our own script averages over energy, so counts and shares are approximate.", "A shell's centre is the mean energy of the middle 80% of its filled states, over all its element's atoms, and its marks are the means around their 10% and 90% points. Its count includes its share of the bonds, so a formally empty shell has one too.", "Energies are from the Fermi level, and states are counted down to −12 eV, or −17 for Sc 3d and Nb 4d. A shell may have gaps between its marks, so its centre is a mean and needn't be a level. Weight in a distant band can pull a mark far out, and the centre too.", "Densities of states are of both spins, and are converged to about 5%, except beside narrow peaks and in dips. Those at the Fermi level are averaged over about 0.1 eV, so beside a steep edge they take in its tail.", "The rest of the states lies in shells that aren't named, such as most elements' outer s, or in no orbital, as between the atoms. Most metals' empty p shells aren't projected on, so their neighbours' counts and shares take in part of that weight.", "The d shell of Sc is wide enough to take in part of the neighbours' states, so its weight in the filled states and at the Fermi level can be too high."], "structure": {"cell": {"a": 5.523, "b": 10.578, "c": 4.273}, "sites": [["Sc", "4g", 0.1502, 0.3558, 0], ["Nb", "2b", 0, 0, 0.5], ["Rh", "2d", 0, 0.5, 0.5], ["Rh", "4g", 0.1737, 0.1047, 0], ["Rh", "4h", 0.1088, 0.7638, 0.5]], "relaxed_in": "r²SCAN", "starting_structure": "a calculated one from the Alexandria database"}, "values": {"filled_shells": {"Sc 3d": {"electrons_per_atom": 1.8, "centre_eV": -2.59, "lower_mark_eV": -4.4, "upper_mark_eV": -0.6}, "Nb 4d": {"electrons_per_atom": 3.9, "centre_eV": -3.4, "lower_mark_eV": -4.7, "upper_mark_eV": -1.1}, "Rh 4d": {"electrons_per_atom": 8.3, "centre_eV": -2.66, "lower_mark_eV": -4.3, "upper_mark_eV": -0.9}}, "states_at_the_fermi_level_per_eV_per_atom": 0.53, "mean_states_per_eV_per_atom_in_ranges_from_the_fermi_level": {"−1.5 to 0 eV": 0.92, "−0.3 to 0 eV": 0.74, "0 to 0.3 eV": 0.47, "0 to 1.5 eV": 0.62}, "shares_at_the_fermi_level_percent": {"Rh 4d": 61, "Sc 3d": 12, "Nb 4d": 9, "the rest": 18}, "states_at_the_fermi_level_per_eV_per_atom_of_its_element": {"Sc 3d": 0.25, "Nb 4d": 0.38, "Rh 4d": 0.53}}, "ground_state": {"method": "r²SCAN", "program": "our DFT code", "energy_above_hull_meV_per_atom": 70, "magnetic_order": "none"}, "notes_on_the_results": {"notes": ["Within 1.5 eV of the Fermi level the density of states, per eV and atom and averaged over about 0.1 eV, is highest (1.69) at the lower end of that range. Within 1.5 eV of the Fermi level it is lowest (0.46) at +0.40 eV."]}, "run_times": {"this_property": ["Our DFT code, r²SCAN single point with density of states (16 atoms, 224 k-points, 1,260-point k-mesh for the density of states): 80 s on 16 vCPUs (Intel Xeon)."]}}